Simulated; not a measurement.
{"formula": "TeCl4", "space_group": "C2/c", "property": "relaxed structure and ground state", "method": {"name": "RPBE", "program": "dft", "in_general": "The crystal is relaxed with density functional theory in a plane-wave PAW code, using RPBE, a GGA functional, with spin. DFT starts from a learned potential's guess (PET-MAD or PET-OMat) where that lies near the starting structure, and from the starting structure too where the guess goes far. A few collinear magnetic orders are tried wherever a moment survives, and the relaxation keeps the starting symmetry unless such an order lowers it. All this is at 0 K, for perfectly ordered crystals, without zero-point energy, spin–orbit coupling, a Hubbard U or long-range dispersion forces."}, "caution": "Some of these results are doubtful; see the notes after them.", "structure": {"cell": {"a": 19.349, "b": 11.237, "c": 18.284, "beta": 111.62}, "sites": [["Te", "8f", 0.0023, 0.24, 0.3744], ["Te", "8f", 0.1253, 0.4773, 0.7965], ["Cl", "8f", 0.0017, 0.4955, 0.8575], ["Cl", "8f", 0.0025, 0.0285, 0.3663], ["Cl", "8f", 0.0935, 0.249, 0.0735], ["Cl", "8f", 0.1015, 0.2498, 0.4988], ["Cl", "8f", 0.1091, 0.2586, 0.2909], ["Cl", "8f", 0.1174, 0.2656, 0.7932], ["Cl", "8f", 0.2127, 0.4874, 0.7331], ["Cl", "8f", 0.2162, 0.4862, 0.9265]], "relaxed_in": "RPBE", "starting_structure": "a measured one from the Crystallography Open Database", "before_relaxation": {"space_group": "C2/c", "cell": {"a": 17.076, "b": 10.404, "c": 15.252, "beta": 116.82}, "sites": [["Te", "8f", 0.0026, 0.233, 0.3911], ["Te", "8f", 0.1421, 0.4726, 0.819], ["Cl", "8f", 0.0004, 0.4872, 0.8784], ["Cl", "8f", 0.0009, 0.0115, 0.3774], ["Cl", "8f", 0.1064, 0.2408, 0.0585], ["Cl", "8f", 0.1166, 0.2384, 0.5472], ["Cl", "8f", 0.1334, 0.2482, 0.3156], ["Cl", "8f", 0.1339, 0.2503, 0.8107], ["Cl", "8f", 0.2426, 0.4855, 0.7566], ["Cl", "8f", 0.2451, 0.4745, 0.9826]]}}, "values": {"volume_Å3_per_atom": 46.2, "density_g_per_cm3": 1.94, "formation_energy_eV_per_atom": -0.621, "band_gap_eV": 3.2, "least_direct_gap_eV": 3.22, "magnetic_order": "none"}, "measured": ["Measured at an unlisted temperature: a = 17.076 Å, b = 10.404 Å, c = 15.252 Å and β = 116.82° (Buss and Krebs, Inorganic Chemistry 10, 2795, 1971; COD 4344202). The relaxed volume is 52.8% larger. In the measured cell, the relaxed fractional coordinates put the farthest atom 0.78 Å from its measured place. One Te atom's 3 nearest Cl in the measured crystal lie at a mean of 2.31 Å, and in the relaxed one the same atoms lie at a mean of 2.38 Å. Either the calculation or the measurement may be at fault, since published coordinates are often much less sure than the cell."], "notes_on_the_results": {"notes": ["Relaxed TeCl₄: space group C2/c, 40 atoms in the primitive cell, 46.20 Å³ per atom, 1.94 g/cm³", "Neighbours: Te1 and Te2 have 6 Cl (3 at 2.38 and 3 at 2.98 to 3.00 Å) [TeCl₃ trigonal pyramid]. Cl1 and Cl5 have 3 Te at 2.98 to 3.00 Å. Cl2, Cl3, Cl4, Cl6, Cl7 and Cl8 have 1 Te at 2.38 Å.", "The strongest bonds, judged by their lengths, form separate Te₄Cl₁₆ groups, and the shortest contact between those is Cl–Cl at 4.42 Å.", "DFT ends in this structure from a learned potential's guess, which lay near the starting structure.", "Formation energy: −0.621 eV per atom, from trigonal Te (space group P3_121) and Cl₂ molecules.", "Magnetism: no moments survive from a start with parallel spins.", "Band gap (RPBE): 3.20 eV, indirect, from the zone-boundary point k = (1, 0, 0) to the zone-boundary point k = (0.5, 0.5, −0.5). The least direct gap is 3.22 eV, at the zone-boundary point k = (0.5, 0.5, −0.5). Here k is in the reciprocal axes of the conventional cell."], "on_the_method": {"caveats": ["Its layers, chains or molecules are all but unbound in this functional, so its volume probably depends on where the relaxation stopped."]}}, "run_times": {"this_calculation": ["The learned potential PET-MAD, first guess at the structure, which DFT may not use (40 atoms): 17 s on 4 vCPUs (AMD EPYC).", "RPBE single point (40 atoms, 15 k-points, spin-polarised): 23 s on 16 vCPUs (AMD EPYC).", "RPBE relaxation, 3 runs (40 atoms): from 15 s (24 k-points, 2 steps) to 53 s (15 k-points, 16 steps) on 16 vCPUs, summing to 91 s.", "RPBE single point with band energies, 2 runs (40 atoms, 9 k-points): 26 s (bands at 31 k-points) and 74 s (bands at 37 k-points) on 16 vCPUs.", "Together these used 58 vCPU-minutes."]}}